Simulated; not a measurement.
{"formula": "RaTaF7", "space_group": "P2_1/m", "property": "refractive index and optical absorption", "method": {"name": "r²SCAN by independent particles, moved to HSE06's gap, without excitons, local fields, phonons or spin–orbit coupling", "program": "dft", "known_error": "In our tests on 54 crystals with direct gaps over 1.2 eV, it missed the refractive index measured below the gap by 3% on average, while Abbe numbers were about a quarter too high, and absorption near the edge was often only half the measured."}, "notes": ["The onsets share the error of HSE06's gap. We have no test on such crystals, and in our tests on other compounds of early transition metals HSE06 was usually wider than the measured gap, mostly an edge of absorption, by 0.4 to 1.0 eV.", "Coordinates of k are in the reciprocal axes of the conventional cell.", "The remaining notes are on the crystal's structure and ground state.", "Nearly all the compounds of Ra from which the hull is built are copies of like elements' compounds, so a missing competing phase is likelier than usual.", "The gap of a halide in r²SCAN is typically 25 to 35% too narrow, by our tests."], "caution": "The crystal's structure or ground state is in some doubt; see the notes after the results.", "values": {"refractive_index_at_long_wavelengths": 1.55, "electronic_permittivity": 2.41, "refractive_index_at_589_nm": 1.56, "refractive_index_at_589_nm_by_polarisation": {"at 8° from a": 1.56, "along b": 1.56, "nearly perpendicular to the ab plane": 1.57}, "birefringence_at_long_wavelengths": 0.012, "birefringence_at_589_nm": 0.012, "abbe_number": 82, "onset_of_direct_absorption_at_1_per_μm_eV": 8.11, "onset_above_band_gap_eV": 0.11, "onset_of_direct_absorption_at_10_per_μm_eV": 8.66, "direct_absorption_at_589_nm_per_μm": 0, "efficiency_of_an_ideal_solar_cell_0.5_μm_thick_by_direct_absorption_percent": 0.0}, "structure": {"cell": {"a": 5.047, "b": 7.655, "c": 7.154, "beta": 94.02}, "sites": [["Ra", "2e", 0.0354, 0.25, 0.3073], ["Ta", "2e", 0.4539, 0.25, 0.7822], ["F", "2e", 0.1536, 0.25, 0.935], ["F", "2e", 0.6122, 0.25, 0.0409], ["F", "2e", 0.5823, 0.25, 0.5252], ["F", "4f", 0.2026, 0.0819, 0.6476], ["F", "4f", 0.3356, 0.541, 0.2082]], "relaxed_in": "r²SCAN", "starting_structure": "a guess, made by putting other elements into another crystal's structure, with its cell estimated from like compounds, by learned potentials and a fit to DFT's volumes"}, "ground_state": {"method": "r²SCAN", "program": "dft", "energy_above_hull_meV_per_atom": 12, "magnetic_order": "none"}, "notes_on_the_results": {"notes": ["Every transition is moved up by 1.58 eV, which makes the least direct gap 8.07 eV, as in HSE06. The band gap in HSE06 is 8.00 eV, and without phonons nothing is absorbed between the two.", "The transition across r²SCAN's least direct gap, at a point near k = (0.04, 0.04, −0.33), is weak: its Kane energy 2|p|²/m is 0.03 eV, as a mean over polarisations. That is summed over the 2 transitions within about 0.03 eV of the lowest. The first transition at that point whose mean Kane energy is 1 eV or more lies 1.38 eV higher.", "Some polarisation reaches 1 per μm at 8.08 eV, and at 8.18 eV all of them do, a spread of 0.10 eV. The first polarisation lies along b and the last at 37° from a, 90° apart.", "Up to 15 eV, the mean ε₂, smoothed by 0.1 eV, has peaks of 3.1 at 9.5 eV, 3.0 at 11.5 eV, 3.2 at 12.4 eV and 4.0 at 13.1 eV.", "The remaining notes are on the crystal's structure and ground state.", "The crystal lies 12 meV per atom above another structure of this formula, one built by analogy with a form of BaTaF₇, in space group Pa-3."]}, "run_times": {"this_property": ["HSE06 single point with band energies (18 atoms, 24 k-points, bands at 6 k-points): 36 s on 16 vCPUs (Intel Xeon).", "r²SCAN single point with independent-particle optics, 2 runs (18 atoms, 60 k-points): 27 s (1 k-point for the optics, 60 empty bands) and 8.2 min (82 empty bands, k·p interpolation between the k-points) on 4 vCPUs (Intel Xeon).", "Together these used 44 vCPU-minutes."]}}